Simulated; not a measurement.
{"formula": "C15H16Cl4S2Sn", "space_group": "C2/c", "property": "relaxed structure and formation energy", "method": {"name": "r²SCAN+rVV10", "program": "dft", "known_error": "On molecular and organic crystals with hydrogen in our tests, none with a Hubbard U, it put 14 formation energies 0.1 eV per atom below their measured enthalpies, and made volumes 5% too small, on average. Its competing phases and elements may have used any of our builds. Put on one zero, their energies agreed within 0.13 meV per atom in nine of ten, but about one magnetic run in fifty ended in another state."}, "notes": ["The values with spin–orbit coupling rest on a further run, with no atom moved. All the others leave it out.", "The hull is built from a list of measured and predicted phases of these elements, in the same method. Most of those were relaxed by a learned potential and then loosely by DFT, which in a few left the potential's cell as it was.", "The formation energy leaves out zero-point energy, which matters with so much hydrogen.", "The cohesive energy is relative to free atoms, and not to free molecules.", "An organic compound can lie far above the hull and still keep, since its bonds change only over high barriers.", "The groups are judged by their atoms' distances, and leave out bonds to metals.", "A label such as C1 counts that element's sites, in the structure's order.", "Our list of phases has no other structure of this formula, so none was compared."], "caution": "Some of these results are doubtful; see the notes after them.", "values": {"formation_energy_eV_per_atom": -0.198, "energy_above_hull_meV_per_atom": 102, "cohesive_energy_eV_per_atom": 4.62, "band_gap_eV": 1.97, "gap_is_direct": false, "least_direct_gap_eV": 2.06, "density_g_per_cm3": 1.87, "volume_Å3_per_atom": 12.18, "magnetic_order": "none", "formation_energy_with_spin_orbit_eV_per_atom": -0.198, "band_gap_with_spin_orbit_eV": 1.97, "least_direct_gap_with_spin_orbit_eV": 2.07, "covalent_groups_of_non_metals_per_formula_unit": {"C15H16S2": 1}, "dimensions_of_bonding": 0, "is_polar": false, "nearest_neighbours_Å": {"C–H": 1.08, "C–C": 1.39, "C–S": 1.77, "Sn–Cl": 2.41}, "neighbours": {"Sn": "4 Cl at 2.41 Å and 2 S at 2.73 Å", "C1": "2 H at 1.09 Å (106° apart) and 2 C at 1.52 Å (C–C–C 115°)", "C2, C3, C4, C6 and C7": "1 H at 1.08 Å and 2 C at 1.39 to 1.40 Å (C–C–C 119 to 120°)", "C5": "2 H at 1.09 Å (108° apart), 1 C at 1.52 Å and 1 S at 1.82 Å (C–C–S 110°)", "C8": "2 C at 1.39 and 1.40 Å (121° apart) and 1 S at 1.77 Å", "H1, H2, H3, H4, H5, H6, H7 and H8": "1 C at 1.08 to 1.09 Å", "S": "2 C at 1.77 and 1.82 Å (104° apart) and 1 Sn at 2.73 Å", "Cl1 and Cl2": "1 Sn at 2.41 Å"}, "lowest_mixture_of_other_formulas": [{"formula": "SnC4H12S2Cl4", "space_group": "P2_1/c", "share_of_atoms": 0.605, "formation_energy_eV_per_atom": -0.44, "structure_is_from": "the Materials Project"}, {"formula": "C", "share_of_atoms": 0.263}, {"formula": "CH4", "space_group": "I-43m", "share_of_atoms": 0.132, "formation_energy_eV_per_atom": -0.258, "structure_is_from": "the Materials Project"}], "energy_above_that_mixture_meV_per_atom": 102}, "structure": {"cell": {"a": 7.747, "b": 13.724, "c": 17.441, "beta": 92.92}, "sites": [["Sn", "4e", 0, 0.0418, 0.25], ["C", "4e", 0, 0.3422, 0.25], ["C", "8f", -0.0006, 0.385, 0.0221], ["C", "8f", 0.0387, 0.3397, 0.9539], ["C", "8f", 0.0912, 0.3181, 0.6014], ["C", "8f", 0.1466, 0.283, 0.288], ["C", "8f", 0.1711, 0.4089, 0.4645], ["C", "8f", 0.1973, 0.1147, 0.4819], ["C", "8f", 0.2383, 0.1601, 0.4136], ["H", "8f", 0.057, 0.3899, 0.208], ["H", "8f", 0.0585, 0.2845, 0.6548], ["H", "8f", 0.0639, 0.0985, 0.4932], ["H", "8f", 0.1021, 0.4037, 0.0641], ["H", "8f", 0.1716, 0.3223, 0.9425], ["H", "8f", 0.2023, 0.4466, 0.4124], ["H", "8f", 0.224, 0.2461, 0.2462], ["H", "8f", 0.2319, 0.3296, 0.3236], ["S", "8f", 0.0604, 0.1916, 0.3512], ["Cl", "8f", 0.0711, 0.0759, 0.8489], ["Cl", "8f", 0.2053, 0.4401, 0.7854]], "relaxed_in": "r²SCAN+rVV10", "before_relaxation": {"source": "a measured one from the Crystallography Open Database", "space_group": "C2/c", "cell": {"a": 7.763, "b": 13.893, "c": 17.611, "beta": 93.75}, "sites": [["Sn", "4e", 0, 0.04, 0.25], ["C", "4e", 0, 0.3386, 0.25], ["C", "8f", 0.003, 0.3833, 0.0215], ["C", "8f", 0.0415, 0.3417, 0.9545], ["C", "8f", 0.089, 0.3215, 0.602], ["C", "8f", 0.1475, 0.2796, 0.2875], ["C", "8f", 0.165, 0.4061, 0.465], ["C", "8f", 0.202, 0.1157, 0.4805], ["C", "8f", 0.242, 0.1579, 0.413], ["H", "8f", 0.0451, 0.3775, 0.2133], ["H", "8f", 0.0623, 0.2939, 0.6493], ["H", "8f", 0.0857, 0.1026, 0.4899], ["H", "8f", 0.0915, 0.3967, 0.0588], ["H", "8f", 0.1575, 0.3292, 0.9444], ["H", "8f", 0.1921, 0.4352, 0.4191], ["H", "8f", 0.2095, 0.2497, 0.2498], ["H", "8f", 0.2214, 0.321, 0.3169], ["S", "8f", 0.0625, 0.1884, 0.3495], ["Cl", "8f", 0.0715, 0.074, 0.848], ["Cl", "8f", 0.21, 0.4416, 0.784]]}}, "measured": ["Measured at an unlisted temperature: a = 7.763 Å, b = 13.893 Å, c = 17.611 Å and β = 93.75° (Marsh, Acta Crystallographica B, 2004; COD 2102417). The relaxed volume is 2.3% smaller. In the measured cell, the relaxed fractional coordinates put every atom but H within 0.07 Å of its measured place, and every H within 0.22 Å. A measured place of H is often rough, above all where it was found with X-rays, which hardly see H and put it too near the atom that it is bonded to."], "notes_on_the_results": {"notes": ["DFT reaches this structure both by itself and after a learned potential has taken the relaxation's first steps. No distortion of lower symmetry was looked for, except any that an order of spins or orbitals brings, so the crystal may be unstable against one.", "The strongest bonds, judged by their lengths, form separate SnC₁₅H₁₆S₂Cl₄ groups, and the shortest contact between those is H–H at 2.25 Å. Between atoms other than H it is C–C at 3.25 Å.", "The formation energy is relative to grey Sn, graphite, H₂ molecules, orthorhombic S₈ and Cl₂ molecules.", "No moments survive from a start with parallel spins.", "The band gap is indirect, from Γ to the zone-boundary point k = (0, 1, 0). The least direct gap lies at Γ. Here k is in the reciprocal axes of the conventional cell.", "In our tests on crystals of molecules, so narrow a gap in r²SCAN+rVV10 was typically 25 to 40% narrower than HSE06's, which may itself be too narrow."]}, "run_times": {"relaxation_and_ground_state": ["The learned potential PET-MAD, first guess at the structure, which DFT may not use (76 atoms): 55 s on 4 vCPUs (AMD EPYC).", "r²SCAN+rVV10 single point, 3 runs (76 atoms): from 5 s (9 k-points) to 27 s (12 k-points, spin-polarised) on 16 vCPUs, summing to 45 s.", "r²SCAN+rVV10 relaxation, 4 runs (76 atoms): from 12 s (9 k-points, 8 steps) to 28 s (12 k-points, 12 steps) on 16 vCPUs (AMD EPYC), summing to 74 s.", "r²SCAN+rVV10 single point with band energies, 3 runs (76 atoms, 12 k-points): from 11 s (bands at 10 k-points) to 22 s (bands at 60 k-points) on 16 vCPUs (AMD EPYC), summing to 48 s.", "r²SCAN+rVV10+SOC single point with band energies (76 atoms, 9 k-points, bands at 12 k-points): 21 s on 16 vCPUs (AMD EPYC).", "Together these used 54 vCPU-minutes."]}}